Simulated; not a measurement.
{"formula": "Na3PaS4", "space_group": "Cmmm", "property": "band gap under pressure", "method": {"name": "r²SCAN, from cells of slightly less and more volume with the shape and atoms relaxed, at 0 K", "program": "dft", "known_error": "In our tests of r²SCAN on nine mostly stiff crystals without moments, the gap's dE/d ln V was on average 1.0 eV from the measured one and its dE/dP 7 meV per GPa, though a soft crystal's error per GPa can be many times that."}, "notes": ["The slopes leave out spin–orbit coupling, which can change them.", "The remaining notes are on the crystal's structure and ground state.", "Few compounds of Pa have been made, so a missing competing phase is likelier than usual.", "The gap in r²SCAN is typically 20 to 30% too narrow, by our tests.", "With spin–orbit coupling a gap in r²SCAN is usually too narrow, so it needn't be nearer the real one than the gap without."], "caution": "Some of these results are doubtful; see the notes after them.", "structure": {"cell": {"a": 8.052, "b": 11.171, "c": 4.074}, "sites": [["Na", "2a", 0, 0, 0], ["Na", "4f", 0.25, 0.25, 0.5], ["Pa", "2b", 0.5, 0, 0], ["S", "4h", 0.2743, 0, 0.5], ["S", "4i", 0, 0.2714, 0]], "relaxed_in": "r²SCAN", "starting_structure": "a calculated one from the Open Quantum Materials Database"}, "values": {"gap_slope_with_pressure_meV_per_GPa": 7.0, "gap_slope_with_log_volume_eV": -0.26, "least_direct_gap_slope_with_log_volume_eV": -0.66, "hydrostatic_bulk_modulus_GPa": 37.5}, "ground_state": {"method": "r²SCAN", "program": "dft", "energy_above_hull_meV_per_atom": 29, "band_gap_eV": 1.83, "band_gap_with_spin_orbit_eV": 1.63, "magnetic_order": "none"}, "notes_on_the_results": {"notes": ["With 2% less and more volume (steps of 0.02 in ln V), and the shape and atoms relaxed, the pressure changes by +0.79 and −0.71 GPa, which is a bulk modulus of 37.5 GPa. Each 1% of volume changes a by 0.46%, b by 0.33% and c by 0.21%.", "The r²SCAN gap changes by +5 meV when squeezed and by −6 meV when stretched, so dE/d ln V is −0.26 eV and dE/dP is 7.0 meV per GPa.", "The least direct gap changes by +13 meV when squeezed and by −13 meV when stretched, so its dE/d ln V is −0.66 eV and its dE/dP is 17.5 meV per GPa.", "A slope of under 1 eV in the volume is within the method's error, so even its sign is unsure.", "The remaining notes are on the crystal's structure and ground state.", "The crystal lies 29 meV per atom above another structure of this formula, one built by analogy with a form of Li₃PaS₄, in space group P2/c."]}, "run_times": {"this_property": ["r²SCAN relaxation in a fixed cell, 6 runs (8 atoms, 224 k-points): from 6 s (1 step) to 14 s (4 steps) on 16 vCPUs, summing to 55 s.", "r²SCAN single point with band energies, 3 runs (8 atoms, 54 k-points, bands at 50 k-points): 12 to 17 s each on 4 vCPUs (Intel Xeon), summing to 46 s.", "Together these used 18 vCPU-minutes."]}}